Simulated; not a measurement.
{"formula": "KAgHF6", "space_group": "P1", "property": "relaxed structure and formation energy", "method": {"name": "r²SCAN", "program": "dft", "known_error": "On oxides and halides in our tests, it missed measured formation enthalpies by 0.07 eV per atom and volumes by 1% on average. Its competing phases and elements may have used any of our builds. Put on one zero, their energies agreed within 0.13 meV per atom in nine of ten, but about one magnetic run in fifty ended in another state."}, "notes": ["A learned potential took the relaxation's first steps, and DFT finished it. No distortion of lower symmetry was looked for, except any that an order of spins or orbitals brings, so the crystal may be unstable against one.", "The hull is built from a list of measured and predicted phases of these elements, in the same method. Most of those were relaxed by a learned potential and then loosely by DFT, which in a few left the potential's cell as it was.", "In our tests the cohesive energies of 22 transition metals missed by 0.4 eV per atom on average, and a compound carries its elements' errors in proportion.", "A label such as F1 counts that element's sites, in the structure's order.", "The formation energy is relative to bcc K, fcc Ag, H₂ molecules and F₂ molecules.", "Our list of phases has no other structure of this formula, so none was compared.", "Its gap is called direct or indirect in the zone of the magnetic cell, which is twice as large as the crystal's primitive cell and folds its bands.", "r²SCAN can choose the wrong magnetic order, or give one to a crystal that really has none."], "caution": "Some of these results are doubtful; see the notes after them.", "values": {"formation_energy_eV_per_atom": -1.632, "energy_above_hull_meV_per_atom": 46, "cohesive_energy_eV_per_atom": 2.89, "band_gap_eV": 1.09, "gap_is_direct": false, "least_direct_gap_eV": 1.13, "density_g_per_cm3": 3.34, "volume_Å3_per_atom": 14.49, "magnetic_order": "antiferromagnetic", "kind_of_order_is_decided_in_this_method": true, "net_moment_μB_per_formula_unit": 0.0, "dimensions_of_bonding": 3, "is_polar": true, "nearest_neighbours_Å": {"H–F": 1.04, "Ag–F": 1.9, "K–F": 2.7}, "neighbours": {"K": "10 F at 2.70 to 3.24 Å [1 more F at 3.86 Å]", "Ag": "6 F at 1.90 to 2.19 Å [AgF₆ octahedron, uneven bonds, angles 86 to 94°]", "H": "2 F at 1.04 and 1.27 Å (176° apart)", "F1": "1 Ag at 1.90 Å and 1 K at 2.75 Å", "F2": "1 Ag at 1.91 Å and 2 K at 2.71 and 3.24 Å", "F3": "1 H at 1.04 Å, 1 Ag at 2.19 Å and 1 K at 2.90 Å", "F4": "1 H at 1.27 Å, 1 Ag at 2.11 Å and 2 K at 2.94 and 2.97 Å", "F5 and F6": "1 Ag at 1.91 to 1.92 Å and 2 K at 2.70 to 2.93 Å"}, "shortest_distances_of_other_pairs_Å": {"K–Ag": 3.58}, "lowest_mixture_of_other_formulas": [{"formula": "KAgF6", "space_group": "R-3", "share_of_atoms": 0.444, "formation_energy_eV_per_atom": -1.508, "structure_is_from": "our own calculations"}, {"formula": "KAgF4", "space_group": "I4/mcm", "share_of_atoms": 0.333, "formation_energy_eV_per_atom": -1.927, "structure_is_from": "the Materials Project"}, {"formula": "HF", "space_group": "Cmc2_1", "share_of_atoms": 0.222, "formation_energy_eV_per_atom": -1.647, "structure_is_from": "our own calculations"}], "energy_above_that_mixture_meV_per_atom": 46}, "structure": {"cell": {"a": 4.962, "b": 5.368, "c": 5.527, "alpha": 82.79, "beta": 63.32, "gamma": 84.79}, "sites": [["K", "1a", 0, 0, 0], ["Ag", "1a", 0.4349, 0.4501, 0.3784], ["H", "1a", 0.4496, 0.4703, 0.864], ["F", "1a", 0.0235, 0.3766, 0.6048], ["F", "1a", 0.3338, 0.7755, 0.2491], ["F", "1a", 0.4376, 0.6123, 0.7216], ["F", "1a", 0.446, 0.2939, 0.0427], ["F", "1a", 0.543, 0.1281, 0.5102], ["F", "1a", 0.8521, 0.515, 0.154]], "relaxed_in": "r²SCAN", "before_relaxation": {"source": "a calculated one from the Alexandria database", "space_group": "P1", "cell": {"a": 5.129, "b": 5.454, "c": 5.592, "alpha": 84.21, "beta": 63.83, "gamma": 83.86}, "sites": [["K", "1a", 0, 0, 0], ["Ag", "1a", 0.421, 0.4572, 0.3924], ["H", "1a", 0.4374, 0.4591, 0.8841], ["F", "1a", 0.024, 0.3691, 0.6175], ["F", "1a", 0.2882, 0.7814, 0.2863], ["F", "1a", 0.4239, 0.6123, 0.7381], ["F", "1a", 0.4355, 0.2982, 0.0431], ["F", "1a", 0.5568, 0.1349, 0.5011], ["F", "1a", 0.8239, 0.5341, 0.1635]]}}, "notes_on_the_results": {"notes": ["Without a U, the gap in r²SCAN of a compound with moments on an open d shell can be several times too narrow."]}, "run_times": {"relaxation_and_ground_state": ["The learned potential PET-MAD, first guess at the structure, which DFT may not use (9 atoms): 13 s on 4 vCPUs (AMD EPYC).", "r²SCAN single point, 2 runs (9 atoms): 18 s (150 k-points, light settings) and 22 s (72 k-points, spin-polarised) on 4 vCPUs (Intel Xeon).", "r²SCAN single point, 17 runs (spin-polarised): from 7 s (9 atoms, 168 k-points, light settings) to 58 s (18 atoms, 168 k-points) on 16 vCPUs (Intel Xeon), summing to 5.2 min.", "r²SCAN relaxation (9 atoms, 150 k-points, spin-polarised, 10 steps): 31 s on 16 vCPUs (Intel Xeon).", "r²SCAN single point with band energies, 2 runs (18 atoms, 168 k-points, spin-polarised): 56 s (bands at 156 k-points) and 56 s (bands at 95 k-points) on 16 vCPUs (Intel Xeon).", "Together these used 2.1 vCPU-hours."]}}